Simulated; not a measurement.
{"formula": "Ta3NbRu2", "space_group": "Cmmm", "property": "relaxed structure and formation energy", "method": {"name": "r²SCAN", "program": "dft", "known_error": "On alloys and other crystals with few anions or none in our tests, it missed measured formation enthalpies by 0.05 eV per atom and volumes by 1.5% on average. Its competing phases and elements may have used any of our builds. Put on one zero, their energies agreed within 0.13 meV per atom in nine of ten, but about one magnetic run in fifty ended in another state."}, "notes": ["A learned potential took the relaxation's first steps, and DFT finished it. No distortion of lower symmetry was looked for, except any that an order of spins or orbitals brings, so the crystal may be unstable against one.", "The values with spin–orbit coupling rest on a further run, with no atom moved. All the others leave it out.", "The hull is built from a list of measured and predicted phases of these elements, in the same method. Most of those were relaxed by a learned potential and then loosely by DFT, which in a few left the potential's cell as it was.", "In our tests the cohesive energies of 22 transition metals missed by 0.4 eV per atom on average, and a compound carries its elements' errors in proportion.", "The states at the Fermi level are averaged over about 0.1 eV.", "A label such as Ta1 counts that element's sites, in the structure's order.", "The formation energy is relative to bcc Ta, bcc Nb and hcp Ru.", "Our list of phases has no other structure of this formula, so none was compared."], "values": {"formation_energy_eV_per_atom": -0.365, "energy_above_hull_meV_per_atom": 0, "cohesive_energy_eV_per_atom": 7.51, "band_gap_eV": 0.0, "states_at_fermi_level_per_eV_per_atom": 0.36, "unenhanced_sommerfeld_coefficient_mJ_per_K2_per_mol_of_atoms": 0.85, "density_g_per_cm3": 14.22, "volume_Å3_per_atom": 16.31, "magnetic_order": "none", "formation_energy_with_spin_orbit_eV_per_atom": -0.374, "band_gap_with_spin_orbit_eV": 0.0, "states_at_fermi_level_with_spin_orbit_per_eV_per_atom": 0.36, "dimensions_of_bonding": 3, "is_polar": false, "nearest_neighbours_Å": {"Ta–Ru": 2.73, "Ta–Nb": 2.76}, "neighbours": {"Ta1": "4 Nb at 2.76 Å, 4 Ru at 2.81 Å and 6 Ta (2 at 3.18 and 4 at 3.21 Å)", "Ta2": "6 Ru (2 at 2.73 and 4 at 2.76 Å), 2 Nb at 2.78 Å and 6 Ta (2 at 3.18, 2 at 3.19 and 2 at 3.21 Å)", "Nb": "8 Ta (4 at 2.76 and 4 at 2.78 Å), 2 Nb at 3.18 Å and 4 Ru at 3.24 Å", "Ru": "8 Ta (2 at 2.73, 4 at 2.76 and 2 at 2.81 Å), 4 Ru (2 at 3.14 and 2 at 3.18 Å) and 2 Nb at 3.24 Å"}, "lowest_mixture_of_other_formulas": [{"formula": "Ta4NbRu3", "space_group": "P4/mmm", "share_of_atoms": 0.667, "formation_energy_eV_per_atom": -0.373, "structure_is_from": "Alexandria"}, {"formula": "Ta2NbRu", "space_group": "P4/mmm", "share_of_atoms": 0.333, "formation_energy_eV_per_atom": -0.313, "structure_is_from": "OQMD"}], "energy_above_that_mixture_meV_per_atom": -12}, "structure": {"cell": {"a": 4.514, "b": 13.656, "c": 3.176}, "sites": [["Ta", "2a", 0, 0, 0], ["Ta", "4i", 0, 0.3325, 0], ["Nb", "2c", 0.5, 0, 0.5], ["Ru", "4j", 0, 0.17, 0.5]], "relaxed_in": "r²SCAN", "before_relaxation": {"source": "a calculated one from the Alexandria database", "space_group": "Cmmm", "cell": {"a": 4.536, "b": 13.705, "c": 3.207}, "sites": [["Ta", "2a", 0, 0, 0], ["Ta", "4i", 0, 0.3324, 0], ["Nb", "2c", 0.5, 0, 0.5], ["Ru", "4j", 0, 0.1698, 0.5]]}}, "notes_on_the_results": {"notes": ["The relaxed crystal is itself among the listed phases, one from Alexandria.", "No lower state came from starting with parallel spins."]}, "run_times": {"relaxation_and_ground_state": ["The learned potential PET-MAD, first guess at the structure, which DFT may not use (6 atoms): 14 s on 4 vCPUs (Intel Xeon).", "r²SCAN single point, 5 runs (6 atoms): from 6 s (105 k-points, spin-polarised) to 23 s (936 k-points) on 4 vCPUs, summing to 58 s.", "r²SCAN relaxation, 2 runs (6 atoms): 14 s (936 k-points, 4 steps) and 16 s (384 k-points, 5 steps) on 4 vCPUs.", "r²SCAN single point with band energies (6 atoms, 432 k-points, bands at 359 k-points): 23 s on 4 vCPUs (Intel Xeon Platinum 8259CL).", "r²SCAN single point with density of states (6 atoms, 243 k-points, 1,944-point k-mesh for the density of states): 7 s on 4 vCPUs (Intel Xeon 6975P-C).", "r²SCAN+SOC single point with density of states (6 atoms, 243 k-points, 1,944-point k-mesh for the density of states): 39 s on 4 vCPUs (Intel Xeon 6975P-C).", "Together these used 11 vCPU-minutes."]}}